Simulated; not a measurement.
{"formula": "CuNb3O8", "space_group": "P2_1/c", "property": "dielectric response", "method": {"name": "r²SCAN perturbation theory, at 0 K", "program": "dft", "known_error": "In our tests against measurements, in r²SCAN, electronic permittivities over 5, in transition metals' compounds, were typically 16% too high (12 crystals), and static ones over 40 were from 6 to 130% too high, the largest worst (8, mostly measured at room temperature)."}, "notes": ["In our tests on crystals that have gaps under 1.5 eV and no Pb or Bi, the electronic permittivity was up to 40% off.", "Our six compounds of Cu had electronic permittivities 15 to 38% too high.", "The indices and the reflectance, at normal incidence, hold well below the gap and above the vibrations, and the polarisability is by Clausius and Mossotti's relation. A single permittivity is a mean over directions, and the single index and the reflectance follow from the mean electronic permittivity. The principal indices are listed lowest first, and the birefringence is their spread.", "Tensors have x along a and y in the plane of a and b, and a Born tensor is that of the atom at its site's listed position, with a row for each direction of the field. An element's sites are numbered in the structure's order.", "The listed frequencies are harmonic, at Γ and transverse, with each degenerate set given once. Stability away from Γ wasn't calculated.", "The remaining notes are on the crystal's structure and ground state.", "r²SCAN binds monovalent Cu in oxides too weakly against divalent Cu and the metal, by about 0.1 eV for each Cu atom in our test against measurement. So it makes Cu₂O unstable against CuO and Cu, though the real one is stable.", "r²SCAN puts Cu's and Ag's filled d levels too high, so such a compound's gap is typically 0.8 to 1.5 eV too narrow, and can close."], "caution": "Some of these results are doubtful; see the notes after them.", "structure": {"cell": {"a": 7.523, "b": 5.047, "c": 15.314, "beta": 107.35}, "sites": [["Cu", "4e", 0.2409, 0.244, 0.0801], ["Nb", "4e", 0.0164, 0.7448, 0.1645], ["Nb", "4e", 0.2478, 0.7494, 0.4242], ["Nb", "4e", 0.4911, 0.2378, 0.3324], ["O", "4e", 0.0032, 0.0692, 0.0987], ["O", "4e", 0.0849, 0.581, 0.7844], ["O", "4e", 0.1475, 0.0734, 0.4527], ["O", "4e", 0.2349, 0.6025, 0.1549], ["O", "4e", 0.2782, 0.0781, 0.8452], ["O", "4e", 0.3507, 0.6028, 0.5387], ["O", "4e", 0.416, 0.0724, 0.2182], ["O", "4e", 0.4585, 0.5737, 0.8995]], "relaxed_in": "r²SCAN", "starting_structure": "a calculated one from the Materials Project"}, "values": {"static_permittivity": 41.0, "electronic_permittivity": 8.6, "ionic_permittivity": 32.4, "refractive_index": 2.93, "principal_refractive_indices": [2.772, 2.945, 3.073], "birefringence": 0.301, "reflectance_below_the_gap": 0.241, "electronic_polarisability_Å3_per_formula_unit": 23.7, "static_permittivity_tensor": [[42.2, 0, -12.8], [0, 41.8, 0], [-12.8, 0, 39.0]], "electronic_permittivity_tensor": [[8.21, 0, -0.81], [0, 8.67, 0], [-0.81, 0, 8.92]], "born_charges_e": [{"site": "Cu", "mean": 0.98, "tensor": [[1.15, -0.01, 0.15], [-0.12, 0.84, 0.03], [0.09, 0.05, 0.94]]}, {"site": "Nb1", "mean": 6.64, "tensor": [[5.54, -0.94, 0.29], [0.54, 7.29, 0.73], [-0.24, -0.02, 7.07]]}, {"site": "Nb2", "mean": 6.75, "tensor": [[6.86, -0.1, -0.43], [1.49, 7.54, 0.43], [-0.23, -1.23, 5.84]]}, {"site": "Nb3", "mean": 7.78, "tensor": [[7.81, 0.38, -1.23], [0.27, 7.53, -0.09], [-1.18, -0.64, 8.0]]}, {"site": "O1", "mean": -2.37, "tensor": [[-1.74, 1.16, -0.59], [1.3, -3.65, 1.46], [-0.47, 1.02, -1.71]]}, {"site": "O2", "mean": -3.2, "tensor": [[-1.4, -0.92, 0.39], [-0.8, -3.17, 1.53], [0.4, 1.67, -5.02]]}, {"site": "O3", "mean": -2.28, "tensor": [[-1.89, 1.2, -0.48], [1.45, -3.31, 0.78], [-0.49, 0.87, -1.64]]}, {"site": "O4", "mean": -2.56, "tensor": [[-5.09, 0.36, -0.08], [0.85, -1.52, -0.18], [-0.01, -0.09, -1.09]]}, {"site": "O5", "mean": -3.09, "tensor": [[-4.33, -1.36, 0.75], [-1.47, -3.36, 0.86], [1.16, 0.95, -1.58]]}, {"site": "O6", "mean": -2.59, "tensor": [[-1.36, 0.02, -0.74], [-0.1, -1.56, 0.3], [-0.92, 0.36, -4.85]]}, {"site": "O7", "mean": -2.85, "tensor": [[-1.67, 0.87, 0.75], [0.58, -3.16, -1.74], [0.58, -2.1, -3.72]]}, {"site": "O8", "mean": -3.2, "tensor": [[-3.9, 2.23, 1.2], [1.88, -3.48, -1.32], [1.32, -1.81, -2.23]]}], "infrared_active_frequencies_cm-1": [64, 75, 98, 100, 107, 108, 114, 130, 142, 146, 151, 167, 177, 180, 182, 192, 195, 209, 214, 217, 222, 229, 231, 231, 237, 240, 252, 265, 268, 281, 291, 299, 313, 316, 323, 329, 335, 340, 353, 371, 384, 388, 402, 406, 408, 410, 436, 437, 440, 461, 482, 506, 506, 520, 526, 541, 558, 594, 600, 603, 608, 616, 651, 738, 772, 774, 775, 821, 846], "permittivity_that_each_adds": [0.13, 3.04, 0.22, 0.01, 0.01, 0.09, 3.32, 0.0, 0.0, 0.06, 0.17, 2.38, 0.53, 2.69, 0.14, 1.57, 1.27, 0.23, 0.09, 0.03, 0.78, 1.53, 0.39, 4.46, 0.04, 0.93, 0.07, 0.05, 0.09, 0.21, 0.33, 0.09, 0.48, 0.46, 0.06, 0.03, 0.15, 0.01, 0.24, 0.01, 0.09, 0.01, 0.11, 0.01, 0.0, 0.48, 0.84, 0.05, 0.09, 0.08, 0.0, 0.46, 0.19, 0.6, 0.96, 1.01, 0.19, 0.03, 0.05, 0.3, 0.02, 0.12, 0.25, 0.03, 0.0, 0.03, 0.04, 0.0, 0.01], "other_optical_frequencies_cm-1": [55, 58, 74, 75, 94, 98, 98, 113, 114, 115, 122, 133, 134, 149, 166, 170, 174, 188, 194, 195, 199, 207, 218, 222, 227, 245, 246, 248, 263, 273, 276, 286, 298, 308, 308, 309, 321, 337, 349, 354, 357, 369, 379, 388, 393, 400, 405, 414, 417, 429, 432, 442, 465, 485, 490, 492, 520, 539, 553, 584, 601, 616, 619, 628, 633, 663, 676, 754, 760, 789, 827, 852], "highest_polar_longitudinal_frequency_cm-1": 849}, "ground_state": {"method": "r²SCAN", "program": "dft", "energy_above_hull_meV_per_atom": 18, "magnetic_order": "none"}, "notes_on_the_results": {"notes": ["The k-mesh may be coarse for the vibrations. It wasn't refined further, since a small error in their forces would change the static permittivity by under 4%.", "The least direct gap is only 0.93 eV in r²SCAN, whose gaps are usually too narrow, so the electronic permittivity and the figures that grow with it may be too large. In our tests r²SCAN's ε∞ was 7% above measurement in GaAs, but 29% in Cu₂O, whose band edge has d states.", "Of the 32.4 that the ions add to the mean permittivity, 4.46 comes from the vibration at 231 cm⁻¹ (kinetic energy 68% O and 31% Nb), 3.32 from that at 114 cm⁻¹ (56% Cu, 31% Nb and 13% O) and 3.04 from that at 75 cm⁻¹ (69% Nb, 20% Cu and 11% O). The lowest vibration that adds 0.1 or more is at 64 cm⁻¹ (45% Nb, 41% Cu and 14% O), and adds 0.13. The polar vibrations' mean frequency, weighted by what each adds and taken over inverse squares, is 156 cm⁻¹.", "The lowest optical vibration's kinetic energy is 57% Nb, 27% Cu and 16% O, and the highest one's 97% O.", "The structure's symmetry forbids piezoelectricity."]}, "run_times": {"this_property": ["r²SCAN DFPT Γ-point phonons, permittivity and Born charges with their ground state (48 atoms, 48 k-points, further k-points of its own for the field's response): 11 min on 16 vCPUs (AMD EPYC)."]}}